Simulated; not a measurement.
{"formula": "CaZnZr2N4", "space_group": "Cmcm", "property": "phonon spectrum", "method": {"name": "harmonic phonons by finite displacements in r²SCAN", "program": "The DFT code for the forces and phonopy 4.13 for the interpolation, with our own scripts for the force constants and sums", "known_error": "In our tests of r²SCAN on insulators without moments, the highest optical frequency at Γ, without any longitudinal shift, was typically 1.3% from the measured one (91 crystals) and the entropy at 298 K 1.2% (62), with nine in ten within about 6 and 4%, but one soft polar mode was 30% too low."}, "notes": ["The force constants are from frozen waves at 6 distinct wavevectors, on a superlattice that is at least 6 Å across.", "The LO–TO splitting is from Born charges and ε∞ found by perturbation theory with r²SCAN.", "The optical frequencies at Γ are without the shift of the longitudinal modes.", "The sums over the modes are given whether or not the crystal survives to each temperature, and leave out anharmonicity and thermal expansion.", "An instability between the calculated wavevectors could be missed, as could a weak one to a uniform strain.", "The Debye temperature is that of a Debye spectrum with the same mean frequency, and can lie far from the usual one, which rests on the sound waves.", "The dispersion's lines are in the reciprocal axes of the conventional cell, and run from Γ up to the wave that doubles the primitive cell. A point with * is interpolated, which is least sure for the lowest branches, and can make a real mode imaginary. At ζ = 0 the longitudinal modes have their shift for that direction. On a superlattice under 10 Å across, a low mode with * can be off by half or more, as one was in our test of HfVGe. Here the interpolation may well make the lowest modes too soft.", "Wavevectors q are in the reciprocal axes of the conventional cell. After ≡ comes the shortest equivalent one."], "caution": "Some of these results are doubtful; see the notes after them.", "structure": {"cell": {"a": 3.292, "b": 10.957, "c": 11.327}, "sites": [["Ca", "4c", 0, 0.101, 0.25], ["Zn", "4c", 0, 0.8385, 0.25], ["Zr", "8f", 0, 0.3667, 0.0506], ["N", "4a", 0, 0, 0], ["N", "4c", 0, 0.4403, 0.25], ["N", "8f", 0, 0.2608, 0.6059]], "relaxed_in": "r²SCAN", "starting_structure": "a calculated one from the Alexandria database"}, "values": {"has_imaginary_modes": false, "highest_frequency_cm-1": 788, "optical_frequencies_at_gamma_cm-1": [60, 89, 96, 97, 97, 111, 112, 124, 133, 141, 162, 165, 187, 189, 197, 202, 215, 217, 234, 252, 264, 269, 294, 314, 322, 332, 387, 389, 391, 401, 415, 419, 424, 443, 457, 523, 524, 526, 568, 573, 576, 694, 709, 720, 770], "highest_longitudinal_frequency_at_gamma_cm-1": 788, "frequencies_at_zone_boundary_cm-1": {"q = (1/2, 1/2, 0)": [36, 83, 106, 114, 116, 118, 149, 156, 166, 168, 183, 185, 204, 207, 215, 218, 228, 238, 263, 274, 275, 279, 311, 314, 319, 321, 329, 343, 351, 366, 372, 410, 431, 438, 460, 476, 482, 486, 507, 520, 547, 565, 634, 638, 670, 687, 717, 723], "q = (0, 0, 1/2)": [50, 50, 58, 58, 91, 91, 106, 106, 117, 117, 118, 118, 137, 137, 188, 188, 200, 200, 216, 216, 223, 223, 257, 257, 295, 295, 330, 330, 390, 390, 404, 404, 417, 417, 419, 419, 457, 457, 524, 524, 566, 566, 574, 574, 714, 714, 765, 765], "q = (1, 0, 0) ≡ (0, 1, 0)": [60, 61, 81, 96, 98, 104, 112, 116, 134, 140, 147, 147, 163, 176, 181, 183, 198, 224, 235, 245, 247, 248, 254, 266, 267, 286, 291, 329, 330, 331, 331, 353, 405, 423, 427, 432, 450, 451, 544, 568, 573, 576, 589, 641, 695, 700, 720, 776], "q = (1/2, 1/2, 1/2)": [64, 64, 103, 103, 132, 132, 141, 141, 167, 167, 186, 186, 206, 206, 213, 213, 238, 238, 268, 268, 275, 275, 314, 314, 319, 319, 339, 339, 346, 346, 404, 404, 430, 430, 471, 471, 481, 481, 515, 515, 556, 556, 635, 635, 680, 680, 720, 720], "q = (1, 0, 1/2) ≡ (0, 1, 1/2)": [75, 75, 79, 79, 106, 106, 111, 111, 144, 144, 153, 153, 156, 156, 178, 178, 221, 221, 237, 237, 241, 241, 262, 262, 287, 287, 288, 288, 330, 330, 352, 352, 414, 414, 430, 430, 453, 453, 554, 554, 574, 574, 612, 612, 702, 702, 751, 751]}, "dispersion_cm-1": {"(ζ, 0, 0)": {"ζ = 0": [0, 0, 0, 60, 89, 96, 97, 97, 111, 112, 124, 141, 143, 162, 165, 189, 190, 197, 202, 217, 234, 252, 264, 269, 294, 314, 322, 332, 387, 389, 391, 401, 415, 419, 424, 443, 457, 512, 523, 524, 526, 568, 576, 652, 694, 709, 720, 770], "ζ = 1/2": [30, 82, 106, 108, 125, 137, 140, 141, 163, 173, 191, 193, 196, 210, 216, 226, 229, 237, 238, 270, 275, 300, 308, 312, 320, 320, 335, 342, 344, 363, 374, 409, 438, 448, 452, 462, 479, 497, 506, 525, 547, 560, 629, 646, 670, 687, 718, 722], "ζ = 1": [60, 61, 81, 96, 98, 104, 112, 116, 134, 140, 147, 147, 163, 176, 181, 183, 198, 224, 235, 245, 247, 248, 254, 266, 267, 286, 291, 329, 330, 331, 331, 353, 405, 423, 427, 432, 450, 451, 544, 568, 573, 576, 589, 641, 695, 700, 720, 776]}, "(0, ζ, 0)": {"ζ = 0": [0, 0, 0, 60, 89, 96, 97, 97, 111, 124, 124, 133, 141, 162, 172, 187, 189, 197, 202, 215, 217, 252, 264, 269, 287, 294, 322, 332, 346, 389, 391, 401, 415, 419, 424, 443, 457, 521, 524, 526, 540, 573, 576, 632, 694, 709, 720, 788], "ζ = 1/2*": [46, 47, 90, 97, 97, 97, 100, 108, 119, 120, 136, 140, 143, 181, 182, 185, 185, 201, 203, 244, 248, 248, 249, 260, 276, 301, 310, 330, 346, 364, 366, 373, 394, 410, 423, 427, 463, 481, 539, 561, 564, 573, 576, 638, 694, 706, 720, 781], "ζ = 1": [60, 61, 81, 96, 98, 104, 112, 116, 134, 140, 147, 147, 163, 176, 181, 183, 198, 224, 235, 245, 247, 248, 254, 266, 267, 286, 291, 329, 330, 331, 331, 353, 405, 423, 427, 432, 450, 451, 544, 568, 573, 576, 589, 641, 695, 700, 720, 776]}, "(0, 0, ζ)": {"ζ = 0": [0, 0, 0, 61, 96, 97, 97, 111, 112, 112, 124, 133, 141, 165, 187, 189, 196, 197, 202, 215, 217, 234, 252, 269, 285, 314, 322, 332, 387, 389, 391, 401, 415, 419, 423, 442, 443, 457, 523, 526, 563, 568, 573, 576, 709, 720, 758, 770], "ζ = 1/4*": [28, 31, 52, 61, 80, 94, 100, 108, 115, 118, 122, 134, 140, 145, 188, 189, 196, 201, 210, 215, 217, 232, 252, 265, 288, 305, 327, 331, 389, 391, 391, 407, 415, 418, 419, 431, 452, 457, 523, 525, 564, 567, 573, 576, 710, 718, 760, 768], "ζ = 1/2": [50, 50, 58, 58, 91, 91, 106, 106, 117, 117, 118, 118, 137, 137, 188, 188, 200, 200, 216, 216, 223, 223, 257, 257, 295, 295, 330, 330, 390, 390, 404, 404, 417, 417, 419, 419, 457, 457, 524, 524, 566, 566, 574, 574, 714, 714, 765, 765]}}, "density_of_states": {"bin_width_cm-1": 40, "percent_of_modes": [0, 4, 7, 10, 8, 10, 8, 7, 6, 4, 7, 4, 5, 4, 3, 3, 1, 5, 2, 0]}, "mean_frequency_cm-1": 333, "mean_frequency_by_element_cm-1": {"Ca": 179, "Zn": 221, "Zr": 196, "N": 467}, "debye_temperature_of_the_mean_frequency_K": 638, "widest_gap_cm-1": 10, "branch_groups": [{"branches": 44, "range_cm-1": [0, 657], "kinetic_energy_percent": {"N": 46, "Zr": 27, "Ca": 14, "Zn": 13}}, {"branches": 4, "range_cm-1": [667, 788], "kinetic_energy_percent": {"N": 97}}], "zero_point_energy_meV_per_atom": 61.9, "vibrational_free_energy_meV_per_atom": {"50 K": 62, "100 K": 60, "200 K": 50, "298 K": 32, "600 K": -59, "1000 K": -236}, "vibrational_entropy_J_per_K_mol_atoms": {"50 K": 1.4, "100 K": 5.2, "200 K": 13.7, "298 K": 20.8, "600 K": 36.1, "1000 K": 48.3}, "isochoric_heat_capacity_J_per_K_mol_atoms": {"50 K": 3.1, "100 K": 8.5, "200 K": 16.0, "298 K": 19.7, "600 K": 23.3, "1000 K": 24.3}, "isochoric_specific_heat_at_298_K_J_per_g_K": 0.458, "mean_on_site_force_constant_N_per_m": {"Ca": 96, "Zn": 233, "Zr": 259, "N": 200}, "rms_displacement_along_one_axis_at_298_K_Å": null, "rms_displacement_along_one_axis_at_0_K_Å": null, "rms_displacement_by_axis_at_298_K_Å": null}, "ground_state": {"method": "r²SCAN", "program": "dft", "energy_above_hull_meV_per_atom": 47, "magnetic_order": "none"}, "notes_on_the_results": {"notes": ["No mode is imaginary at the wavevectors that were calculated. Between them the interpolation dips to 12i cm⁻¹ in a few modes, which is probably its own error. Calculated directly at q = (1/2, 0, 0), where it gave 12i, the lowest mode is 30 cm⁻¹.", "The zone's boundary is listed only where a wave doubles the cell. The softest mode there has 94% of its kinetic energy on Ca, and moves the atoms mostly along c. Ca moves furthest.", "The displacements are unsettled and may be far off, and the sums at 50 to 200 K are less sure than the rest, since they rest on the longest waves, which the interpolation makes too soft.", "The remaining notes are on the crystal's structure and ground state.", "At its size, the gap in r²SCAN is typically 20 to 40% too narrow, by our tests, and can be under half the real one."]}, "run_times": {"this_property": ["r²SCAN single point, 82 runs: from 13 s (16 atoms, 256 k-points) to 85 s (64 atoms, 72 k-points) on 16 vCPUs, summing to 50 min.", "r²SCAN DFPT permittivity and Born charges with their ground state (16 atoms, 180 k-points, 1,200-point k-mesh for the density and further k-points of its own for the field's response): 97 s on 16 vCPUs (AMD EPYC).", "phonopy, phonon spectrum and thermal properties from given force constants (16 atoms): 3 s on 4 vCPUs (AMD EPYC).", "phonopy, phonon density of states from given force constants (16 atoms): 2 s on 4 vCPUs (AMD EPYC).", "phonopy, phonon dispersion from given force constants (16 atoms): 1 s on 4 vCPUs (AMD EPYC).", "Together these used 14 vCPU-hours."]}}